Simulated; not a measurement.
{"formula": "CsRbThCl6", "space_group": "P-31c", "property": "Bader charges", "method": {"name": "r²SCAN+rVV10, with Bader's analysis of the density", "program": "our DFT code", "known_error": "In our tests on over 100 crystals, our DFT code's and VASP's mean charges of an element differed by 0.01 e in the median, and by about 0.3 e at most, in perchlorates, where our DFT code's match a calculation with all the electrons."}, "notes": ["A Bader charge is not an oxidation state: in a salt it's usually smaller, and in an alloy it also counts how the atoms share the space.", "Our own script averages the atoms' charges, and gives any maximum of the density on a bond between two like atoms of a non-metal or metalloid to those atoms.", "The values leave out spin–orbit coupling.", "The remaining notes are on the crystal's structure and ground state.", "The gap of a halide in r²SCAN+rVV10 is typically 25 to 35% too narrow, by our tests."], "values": {"mean_charges_e": {"Cs": 0.89, "Rb": 0.88, "Th": 2.63, "Cl": -0.73}, "mean_basin_volumes_Å3": {"Cs": 38.9, "Rb": 29.0, "Th": 20.1, "Cl": 37.3}}, "structure": {"cell": {"a": 8.142, "c": 12.237}, "sites": [["Cs", "2b", 0, 0, 0], ["Rb", "2c", "1/3", "2/3", 0.25], ["Th", "2d", "2/3", "1/3", 0.25], ["Cl", "12i", 0.0539, 0.3991, 0.6266]], "relaxed_in": "r²SCAN+rVV10", "starting_structure": "a calculated one from the Alexandria database"}, "ground_state": {"method": "r²SCAN+rVV10", "program": "our DFT code", "energy_above_hull_meV_per_atom": 87, "magnetic_order": "none"}, "notes_on_the_results": {"notes": ["The basins leave out 11% of the cell, where the density is under 0.001 electrons per bohr³."]}, "run_times": {"this_property": ["Our DFT code, r²SCAN+rVV10 single point with Bader charges (18 atoms, 75 k-points): 12 s on 16 vCPUs (Intel Xeon)."]}}